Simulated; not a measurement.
{"formula": "NdAlO3", "space_group": "R-3c", "property": "relaxed structure and ground state", "method": {"name": "HSEsol", "program": "our DFT code", "in_general": "The crystal is relaxed with density functional theory in our DFT code, a plane-wave PAW code, using HSEsol, a hybrid of PBEsol with a quarter of exact exchange at short range, with spin. DFT starts from a learned potential's guess (PET-MAD or PET-OMat) where that lies near the starting structure, and from the starting structure too where the guess goes far. A few collinear magnetic orders are tried wherever a moment survives, and the relaxation keeps the starting symmetry unless such an order lowers it. All this is at 0 K, for perfectly ordered crystals, without zero-point energy, spin–orbit coupling, a Hubbard U or long-range dispersion forces. Here r²SCAN relaxes each crystal first and searches its magnetic orders. HSEsol then relaxes it again on a coarser k-mesh, and its energy is corrected to the usual mesh by the change that r²SCAN shows between the two. In HSE06, where we tested it, that leaves an error of about 2 meV per atom in an insulator, and up to 20 in a metal. Where both functionals give a crystal no moments and a gap of over 0.15 eV, and r²SCAN shows that the coarser mesh displaces its structure, that is corrected in the same way.", "caveats": ["Holding 4f in the core can leave false steps in formation energy against La and Lu, which keep it in the valence. We haven't measured them in HSEsol. A frozen 4f shell overstates the lanthanides' contraction. In our r²SCAN tests against measured cells, insulators' volumes were typically 2% too large with Pr or Nd and 1 to 2% too small with Dy to Tm, against 0.5% too large with Y, La or Lu.", "HSEsol keeps HSE06's screening length, which HSE06's authors chose partly by its agreement with 13 solids' measured band gaps, and this crystal may have been among them.", "Our PAW files hold the 4f electrons of Nd in the core, as those of a trivalent ion, so its 4f moments and levels are left out unless a method treats that shell by name."]}, "notes": ["Nd is calculated as trivalent, with its 4f electrons held in the core, so their moment and levels are left out. Its PAW file is pslibrary's, regenerated by Quantum ESPRESSO 7.5's atomic code with an added f projector that was set by agreement with VASP.", "Holding 4f in the core can leave false steps in formation energy against La and Lu, which keep it in the valence. We haven't measured them in HSEsol. A frozen 4f shell overstates the lanthanides' contraction. In our r²SCAN tests against measured cells, insulators' volumes were typically 2% too large with Pr or Nd and 1 to 2% too small with Dy to Tm, against 0.5% too large with Y, La or Lu."], "values": {"volume_Å3_per_atom": 10.33, "density_g_per_cm3": 7.04, "formation_energy_eV_per_atom": -3.52, "band_gap_eV": 5.77, "least_direct_gap_eV": 5.79, "magnetic_order_without_4f_moments": "none"}, "structure": {"cell": {"a": 5.291, "c": 12.788}, "sites": [["Nd", "6a", 0, 0, 0.25], ["Al", "6b", 0, 0, 0], ["O", "18e", 0.4505, 0, 0.25]], "relaxed_in": "HSEsol", "starting_structure": "a calculated one from the Materials Project", "before_relaxation": {"space_group": "R-3c", "cell": {"a": 5.331, "c": 12.89}, "sites": [["Nd", "6a", 0, 0, 0.25], ["Al", "6b", 0, 0, 0], ["O", "18e", 0.4509, 0, 0.25]]}}, "notes_on_the_results": {"notes": ["Relaxed NdAlO₃: space group R-3c, 10 atoms in the primitive cell, 10.33 Å³ per atom, 7.04 g/cm³", "Neighbours: Nd has 12 O (3 at 2.38, 6 at 2.64 and 3 at 2.91 Å) [NdO₁₂ cuboctahedron]. Al has 6 O at 1.88 Å [AlO₆ octahedron]. O has 2 Al at 1.88 Å (164° apart) and 4 Nd (1 at 2.38, 2 at 2.64 and 1 at 2.91 Å). The shortest Nd–Al distance is 3.20 Å, Nd–Nd 3.72 Å and Al–Al 3.72 Å.", "Formation energy: −3.520 eV per atom, from double hcp Nd (space group P6_3/mmc), fcc Al (space group Fm-3m) and O₂ molecules.", "Magnetism: no moments. Nd's 4f moment is left out, since its 4f electrons are held in the core.", "r²SCAN had relaxed the crystal to 10.61 Å³ per atom.", "Band gap (HSEsol): 5.77 eV, indirect, from the zone-boundary point k = (0, 0.5, 1) to Γ. The least direct gap is 5.79 eV, at Γ. On this structure r²SCAN's gap is 4.88 eV, and direct. Here k is in the reciprocal axes of the conventional cell."]}, "run_times": {"this_calculation": ["Our DFT code, r²SCAN single point, 4 runs (10 atoms): from 1 s (3×3×3 k-mesh) to 7 s (108 k-points, spin-polarised) on 4 vCPUs (AMD EPYC), summing to 15 s.", "Our DFT code, r²SCAN relaxation (10 atoms, 108 k-points, 6 steps): 8 s on 4 vCPUs (AMD EPYC).", "Our DFT code, HSEsol relaxation (10 atoms, 3×3×3 k-mesh, 6 steps): 70 s on 16 vCPUs (AMD EPYC).", "Our DFT code, r²SCAN single point with band energies, 2 runs (10 atoms, 108 k-points): 2 s (bands at 16 k-points) and 3 s (bands at 66 k-points) on 4 vCPUs (AMD EPYC).", "Our DFT code, HSEsol single point with band energies (10 atoms, 4×4×4 k-mesh, bands at 1 k-point): 20 s on 16 vCPUs (AMD EPYC).", "Together these used 26 vCPU-minutes."]}}